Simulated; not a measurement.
{"formula": "Sc2CoSn2", "space_group": "C2/m", "property": "Bader charges", "method": {"name": "r²SCAN, with Bader's analysis of the density", "program": "our DFT code", "known_error": "In our tests on over 100 crystals, our DFT code's and VASP's mean charges of an element differed by 0.01 e in the median, and by about 0.3 e at most, in perchlorates, where our DFT code's match a calculation with all the electrons."}, "notes": ["Sites are numbered by element in the order of the structure's list, and are given only where an element's atoms differ by 0.05 e or more.", "A Bader charge is not an oxidation state: in a salt it's usually smaller, and in an alloy it also counts how the atoms share the space.", "Our own script averages the atoms' charges, and gives any maximum of the density on a bond between two like atoms of a non-metal or metalloid to those atoms.", "Electrons between the atoms, as in an electride, count as an atom's unless the density has a maximum there.", "The values leave out spin–orbit coupling.", "The remaining notes are on the crystal's structure and ground state.", "r²SCAN puts the magnetic metals Cr, Fe and Co too low in energy beside many of their compounds, so one that has been made can seem unstable, most of all where that element is among its competing phases."], "caution": "The crystal's structure or ground state is in some doubt; see the notes after the results.", "structure": {"cell": {"a": 10.314, "b": 4.241, "c": 10.383, "beta": 115.86}, "sites": [["Sc", "4i", 0.008, 0, 0.1715], ["Sc", "4i", 0.1821, 0, 0.6302], ["Co", "4i", 0.2792, 0, 0.1762], ["Sn", "4i", 0.34, 0, 0.9474], ["Sn", "4i", 0.465, 0, 0.6188]], "relaxed_in": "r²SCAN", "starting_structure": "a calculated one from the Alexandria database"}, "values": {"mean_charges_e": {"Sc": 1.5, "Co": -1.01, "Sn": -0.99}, "charges_of_unlike_sites_e": {"Sn1": -0.64, "Sn2": -1.34}, "mean_basin_volumes_Å3": {"Sc": 12.5, "Co": 19.2, "Sn": 29.0}}, "ground_state": {"method": "r²SCAN", "program": "our DFT code", "energy_above_hull_meV_per_atom": 59, "magnetic_order": "antiferromagnetic"}, "notes_on_the_results": {"notes": ["The remaining notes are on the crystal's structure and ground state.", "Only some starts reach its moments, and DFT often gives such a metal moments that the real one lacks, so this one's may not be real."]}, "run_times": {"this_property": ["Our DFT code, r²SCAN single point with Bader charges, 2 runs (20 atoms, 240 k-points, spin-polarised): 1.8 to 2.2 min each on 16 vCPUs (AMD EPYC)."]}}